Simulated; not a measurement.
{"formula": "YMg5Pt2", "space_group": "Immm", "property": "relaxed structure and formation energy", "method": {"name": "r²SCAN", "program": "our DFT code", "known_error": "On alloys and other crystals with few anions or none in our tests, it missed measured formation enthalpies by 0.05 eV per atom and volumes by 1.5% on average. Its competing phases and elements may have used any of our builds. Put on one zero, their energies agreed within 0.13 meV per atom in nine of ten, but about one magnetic run in fifty ended in another state."}, "notes": ["A learned potential took the relaxation's first steps, and DFT finished it. No distortion of lower symmetry was looked for, except any that an order of spins or orbitals brings, so the crystal may be unstable against one.", "The values with spin–orbit coupling rest on a further run, with no atom moved. All the others leave it out. In our tests on six compounds, our DFT code and VASP differed by 0.01 eV per atom on average in the coupling's effect on the formation energy.", "The hull is built from a list of measured and predicted phases of these elements, in the same method. Most of those were relaxed by a learned potential and then loosely by DFT, which in a few left the potential's cell as it was.", "In our tests the cohesive energies of 22 transition metals missed by 0.4 eV per atom on average, and a compound carries its elements' errors in proportion.", "The states at the Fermi level are averaged over about 0.1 eV.", "A label such as Mg1 counts that element's sites, in the structure's order.", "The formation energy is relative to hcp Y (ferromagnetic in r²SCAN, unlike the real metal; the moments lower that metal by about 40 meV per Y atom), hcp Mg and fcc Pt.", "Our list of phases has no other structure of this formula, so none was compared."], "structure": {"cell": {"a": 4.139, "b": 8.274, "c": 9.728}, "sites": [["Y", "2a", 0, 0, 0], ["Mg", "2d", 0.5, 0, 0.5], ["Mg", "8l", 0, 0.1827, 0.3355], ["Pt", "4j", 0.5, 0, 0.2245]], "relaxed_in": "r²SCAN", "before_relaxation": {"source": "a calculated one from the Alexandria database", "space_group": "Immm", "cell": {"a": 4.126, "b": 8.306, "c": 9.88}, "sites": [["Y", "2a", 0, 0, 0], ["Mg", "2d", 0.5, 0, 0.5], ["Mg", "8l", 0, 0.1831, 0.3375], ["Pt", "4j", 0.5, 0, 0.2245]]}}, "values": {"formation_energy_eV_per_atom": -0.644, "energy_above_hull_meV_per_atom": 49, "cohesive_energy_eV_per_atom": 3.65, "band_gap_eV": 0.0, "states_at_fermi_level_per_eV_per_atom": 0.45, "unenhanced_sommerfeld_coefficient_mJ_per_K2_per_mol_of_atoms": 1.06, "density_g_per_cm3": 5.99, "volume_Å3_per_atom": 20.82, "magnetic_order": "none", "formation_energy_with_spin_orbit_eV_per_atom": -0.628, "band_gap_with_spin_orbit_eV": 0.0, "states_at_fermi_level_with_spin_orbit_per_eV_per_atom": 0.44, "dimensions_of_bonding": 3, "is_polar": false, "nearest_neighbours_Å": {"Mg–Pt": 2.68, "Y–Pt": 3.01}, "neighbours": {"Y": "4 Pt at 3.01 Å and 12 Mg (4 at 3.60 and 8 at 3.71 Å)", "Mg1": "2 Pt at 2.68 Å (180° apart) and 8 Mg at 3.02 Å", "Mg2": "3 Pt (1 at 2.69 and 2 at 2.78 Å), 6 Mg (2 at 2.88, 3 at 3.02 and 1 at 3.20 Å) and 3 Y (1 at 3.60 and 2 at 3.71 Å)", "Pt": "7 Mg (1 at 2.68, 2 at 2.69 and 4 at 2.78 Å) and 2 Y at 3.01 Å"}, "lowest_mixture_of_other_formulas": [{"formula": "Mg3Pt", "space_group": "P6_3cm", "share_of_atoms": 0.5, "formation_energy_eV_per_atom": -0.62, "structure_is_from": "the Materials Project"}, {"formula": "Y5Mg16Pt5", "space_group": "Cmcm", "share_of_atoms": 0.295, "formation_energy_eV_per_atom": -0.591, "structure_is_by_analogy": true}, {"formula": "YMgPt", "space_group": "Pnma", "share_of_atoms": 0.204, "formation_energy_eV_per_atom": -1.016, "structure_is_from": "our own calculations"}], "energy_above_that_mixture_meV_per_atom": 49}, "notes_on_the_results": {"notes": ["No lower state came from starting with parallel spins."]}, "run_times": {"relaxation_and_ground_state": ["The learned potential PET-MAD, first guess at the structure, which DFT may not use (8 atoms): 12 s on 4 vCPUs (AMD EPYC).", "Our DFT code, r²SCAN single point, 5 runs (8 atoms): from 10 s (288 k-points, light settings) to 20 s (576 k-points) on 4 vCPUs (AMD EPYC), summing to 77 s.", "Our DFT code, r²SCAN relaxation (8 atoms, 288 k-points, 5 steps): 8 s on 16 vCPUs (AMD EPYC).", "Our DFT code, r²SCAN single point with band energies (8 atoms, 288 k-points, bands at 218 k-points): 9 s on 16 vCPUs (AMD EPYC).", "Our DFT code, r²SCAN single point with density of states (8 atoms, 135 k-points, 1,080-point k-mesh for the density of states): 9 s on 16 vCPUs (AMD EPYC).", "Our DFT code, r²SCAN+SOC single point with density of states (8 atoms, 135 k-points, 1,080-point k-mesh for the density of states): 22 s on 16 vCPUs (AMD EPYC).", "Together these used 19 vCPU-minutes."]}}